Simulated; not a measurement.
{"formula": "MnGa3", "space_group": "P4_2/mnm", "property": "vacancy", "of": {"defect": "Mn vacancy", "charge": 0}, "method": {"name": "r²SCAN supercell, relaxed in a fixed cell", "program": "dft", "known_error": "In 25 pure metals the vacancy's energy was 0.3 eV from the measured one on average and up to 1.1 eV off; no alloy or metallic compound was checked, and of magnetic compounds only two oxides, whose O vacancies were 0.3 and 0.9 eV too high."}, "notes": ["It is in an antiferromagnetic supercell of 64 atoms that repeats every 11.1 Å.", "In the compound the chemical potential of Mn is at most its element's, and wherever it is lower, the vacancy costs less by as much.", "The remaining notes are on the crystal's structure and ground state.", "r²SCAN can give a metal moments that are too large, or that the real one lacks, and can choose the wrong order."], "caution": "The crystal's structure or ground state is in some doubt; see the notes after the results.", "structure": {"cell": {"a": 6.276, "c": 6.739}, "sites": [["Mn", "4f", 0.1427, 0.1427, 0], ["Ga", "4c", 0, 0.5, 0], ["Ga", "8j", 0.3368, 0.3368, 0.2579]], "relaxed_in": "r²SCAN", "starting_structure": "a calculated one, made by putting other elements into a structure from the Materials Project or the Crystallography Open Database and relaxing it with the learned potential PET-OMat"}, "values": {"formation_energy_with_its_atom_put_in_its_element_eV": 1.59, "the_same_with_no_atom_moved_eV": 1.86, "element_as": "antiferromagnetic δ-Mn (space group Im-3m, lower in r²SCAN than its usual form)", "change_of_net_moment_muB": 1.4}, "ground_state": {"method": "r²SCAN", "program": "dft", "energy_above_hull_meV_per_atom": 66, "magnetic_order": "antiferromagnetic"}, "notes_on_the_results": {"notes": ["Relaxing moves the nearest atoms: 8 Ga by 0.09 Å inwards on average; 1 Mn by 0.01 Å outwards.", "A learned potential (PET-OMat) gave DFT its first guess, and found no other low minimum by pushing the atoms around this vacancy.", "The remaining notes are on the crystal's structure and ground state.", "Learned potentials relaxed some other structures of this formula and put them higher, and DFT didn't calculate them, so one may still be lower."]}, "run_times": {"this_property": ["The learned potential PET-OMat, relaxations of a supercell with a vacancy (63 atoms, 1 defect position): 36 s on 16 vCPUs (AMD EPYC).", "r²SCAN relaxation in a fixed cell, 2 runs (16 k-points, spin-polarised): 59 s (64 atoms, 4 steps) and 1.9 min (63 atoms, 5 steps) on 16 vCPUs (AMD EPYC).", "r²SCAN single point, 3 runs (spin-polarised): from 47 s (16 atoms, 768 k-points) to 8.5 min (63 atoms, 192 k-points) on 16 vCPUs (AMD EPYC), summing to 10 min.", "r²SCAN single point (16 atoms, 64 k-points, spin-polarised): 32 s on 4 vCPUs (AMD EPYC).", "Together these used 3.7 vCPU-hours.", "Its runs, timed or not, include those on the perfect crystal, but not any shared ones behind its element's energy."]}}